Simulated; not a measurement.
{"formula": "Sc4ON3", "space_group": "Pm-3m", "property": "orbital make-up of the electronic states", "method": {"name": "r²SCAN, with Löwdin's projections of the states", "program": "our DFT code", "known_error": "In our tests on 61 crystals, our DFT code and VASP agreed within 0.05 eV on a centre and 1 point on a share nine times in ten, but another choice of orbitals often changes a share by 10 to 60% of itself, and typically moves a centre by 0.1 eV, or by 0.3 for an early metal's d and 0.7 for a metal's p."}, "notes": ["Our DFT code projects the states on free atoms' orbitals, made orthogonal by Löwdin's method, and our own script averages over energy, so counts and shares are approximate.", "A shell's centre is the mean energy of the middle 80% of its filled states, over all its element's atoms, and its marks are the means around their 10% and 90% points. Its count includes its share of the bonds, so a formally empty shell has one too.", "What a shell has below the lowest energy that is counted, as in the 2s bands of N, O and F, is left out, so its count can be short.", "Energies are from the Fermi level, and states are counted down to −12 eV. A shell may have gaps between its marks, so its centre is a mean and needn't be a level. Weight in a distant band can pull a mark far out, and the centre too.", "Densities of states are of both spins, and are converged to about 5%, except beside narrow peaks and in dips. Those at the Fermi level are averaged over about 0.1 eV, so beside a steep edge they take in its tail.", "The rest of the states lies in shells that aren't named, such as most elements' outer s, or in no orbital, as between the atoms. Most metals' empty p shells aren't projected on, so their neighbours' counts and shares take in part of that weight.", "The d shell of Sc is wide enough to take in part of the neighbours' states, so its weight in the filled states and at the Fermi level can be too high."], "structure": {"cell": {"a": 4.478}, "sites": [["Sc", "1a", 0, 0, 0], ["Sc", "3c", 0, 0.5, 0.5], ["O", "1b", 0.5, 0.5, 0.5], ["N", "3d", 0.5, 0, 0]], "relaxed_in": "r²SCAN", "starting_structure": "a calculated one from the Open Quantum Materials Database"}, "values": {"filled_shells": {"Sc 3d": {"electrons_per_atom": 1.5, "centre_eV": -4.15, "lower_mark_eV": -6.7, "upper_mark_eV": -0.9}, "O 2p": {"electrons_per_atom": 5.0, "centre_eV": -6.81, "lower_mark_eV": -7.4, "upper_mark_eV": -5.6}, "N 2p": {"electrons_per_atom": 4.3, "centre_eV": -4.16, "lower_mark_eV": -5.5, "upper_mark_eV": -3.0}}, "states_at_the_fermi_level_per_eV_per_atom": 0.16, "mean_states_per_eV_per_atom_in_ranges_from_the_fermi_level": {"−1.5 to 0 eV": 0.083, "−0.3 to 0 eV": 0.15, "0 to 0.3 eV": 0.19, "0 to 1.5 eV": 0.3}, "shares_at_the_fermi_level_percent": {"Sc 3d": 86, "N 2p": 10, "O 2p": 2, "the rest": 2}, "states_at_the_fermi_level_per_eV_per_atom_of_its_element": {"Sc 3d": 0.28, "O 2p": 0.029, "N 2p": 0.044}}, "ground_state": {"method": "r²SCAN", "program": "our DFT code", "energy_above_hull_meV_per_atom": 12, "magnetic_order": "none"}, "notes_on_the_results": {"notes": ["Within 1.5 eV of the Fermi level the density of states, per eV and atom and averaged over about 0.1 eV, is highest (0.45) at the upper end of that range. Unaveraged, it is under 0.002, as in a gap or a very light band, from about −1.89 to −1.44 eV."]}, "run_times": {"this_property": ["Our DFT code, r²SCAN single point with density of states (8 atoms, 8×8×8 k-mesh, 15×15×15 k-mesh for the density of states): 15 s on 4 vCPUs (AMD EPYC)."]}}